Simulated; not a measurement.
{"formula": "Rb3Li2PuF9", "space_group": "P-3m1", "property": "magnetic ground state among collinear orders", "method": {"name": "r²SCAN", "program": "dft", "known_error": "On compounds of Ce, Yb and the actinides in our tests, it told rightly whether a magnet has a net moment or is an antiferromagnet in 29 of 41, and gave moments to 30 of 43 that have no magnetic order."}, "notes": ["The moments are spins alone, and a site's is that within a sphere whose radius is about 0.4 of its atom's shortest bond.", "The values with spin–orbit coupling rest on a further run, with no atom moved and the spins started along c. All the others leave it out. A small change in an actinide's spin doesn't show that the coupling matters little.", "A partly filled 5f shell has several states in r²SCAN, and a calculation can end in one that is up to 0.1 eV per atom above the lowest, with another gap and another ranking of the magnetic orders.", "The moments on plutonium are the spins alone, without the orbital moment, which opposes the spin and is usually as large or larger. The real moments on plutonium, and their order, may be quite different, or they may vanish.", "r²SCAN puts the filled 5f levels of plutonium too high and the empty ones too low, so the real gap may be much wider than r²SCAN's, as it was by 1.5 to 2 eV in our tests of three dioxides."], "caution": "Some of these results are doubtful; see the notes after them.", "values": {"magnetic_order": "ferromagnetic", "kind_of_order_is_decided_in_this_method": false, "net_moment_μB_per_formula_unit": 4.0, "magnetisation_T": 0.19, "site_moments_μB": {"Pu": 3.49}, "with_spin_orbit": {"sizes_of_spin_moments_μB": {"Pu": 3.33}, "net_spin_moment_μB_per_formula_unit": 3.84}, "without_it_on_the_same_k_points": {"sizes_of_spin_moments_μB": {"Pu": 3.49}, "net_spin_moment_μB_per_formula_unit": 4.0}, "list_of_orders": [{"order": "spins opposed in 2/3 of the Pu–Pu pairs at 5.93 Å and all at 7.85 Å", "energy_meV_per_magnetic_atom": -0.1}, {"order": "spins opposed in none of the Pu–Pu pairs at 5.93 Å and all at 7.85 Å", "energy_meV_per_magnetic_atom": 0.0}, {"order": "spins opposed in 2/3 of the Pu–Pu pairs at 5.93 Å and none at 7.85 Å", "energy_meV_per_magnetic_atom": 0.0}, {"order": "parallel spins", "energy_meV_per_magnetic_atom": 0}]}, "structure": {"cell": {"a": 5.931, "c": 7.846}, "sites": [["Rb", "1a", 0, 0, 0], ["Rb", "2d", "1/3", "2/3", 0.2759], ["Li", "2d", "1/3", "2/3", 0.8914], ["Pu", "1b", 0, 0, 0.5], ["F", "3e", 0.5, 0, 0], ["F", "6i", 0.1654, 0.8346, 0.6682]], "relaxed_in": "r²SCAN", "starting_structure": "a calculated one from the Alexandria database"}, "ground_state": {"method": "r²SCAN", "program": "dft", "energy_above_hull_meV_per_atom": 69}, "notes_on_the_results": {"notes": ["By their coarse meshes of k-points, the list's energies can be several meV off.", "The lowest orders that were compared lie within 1 meV per magnetic atom of each other, so in this method the crystal would order only below about 10 K, if at all, unless other pairs of spins couple more strongly.", "The magnetic order is undecided, since the lowest states are too close to rank with confidence. One of them has opposed spins and no net moment, and the values are for another.", "This is the lowest state found from four collinear starts. The list's distances and energies, per Pu, are from rougher runs with fewer k-points, on the structure relaxed from parallel spins. With the full k-points, and relaxed only where that promised a gain, the best other state lies within 0.1 meV per Pu of it."]}}